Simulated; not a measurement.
{"material": "amorphous Si₃N₄", "defect": "Lu in place of Si", "method": "These results are calculated by density functional theory, in the hybrid HSE06 unless a key names another functional. The film is modelled by 6 periodic cells, with no surface, which were chosen from 32 for a low energy, a wide gap and few dangling bonds. First learned NEP potentials quenched them from the melt at about 20 K/ps and a chosen density, with springs against gas molecules, and the learned PET-MAD-S 1.6 annealed those. r²SCAN then aged each by keeping whichever of over 100 local disturbances lowered it, and r²SCAN+rVV10 relaxed it to zero stress. Plain r²SCAN then relaxed its atoms once more. Each site is a random Si atom of a cell. The film only relaxes about the defect, and isn't melted or annealed with it, so an impurity that was there during growth may be bonded otherwise. Our plane-wave PAW DFT code relaxed each charge at fixed volume and spin, first in r²SCAN (500 eV) from distorted starts and from the neighbouring charges' structures, and then in HSE06 (450 eV) from the best of those, at Γ. Spin–orbit coupling and zero-point motion are left out. Charged cells have Kumagai and Oba's correction, and vertical levels that of Gake et al., both in our own code, with the film's dielectric constants from perturbation theory in r²SCAN, at Γ in one to three of its cells.", "known_error": "In our tests, mostly on vacancies, H and main-group guests in oxides and nitrides, a site's thermodynamic level in HSE06 moved by 0.05 eV in VASP at the same structures (root mean square), by 0.2 in a cell four times as large, and by 0.2 with 60% more starts, which moved a mean of six sites by 0.1. Most hardly moved, and a few by 1 eV or more. Those starts moved HSE06's vertical levels by 0.4 eV, and formation energies in both HSE06 and r²SCAN by 0.2, apart from two sites in Si₃N₄. Where we compared them, HSE06's gaps of such cells lay from about 1.5 eV under measured ones (SiO₂ and AlN) to about 1 over (Nb₂O₅), so whether a level near an edge is in a real film's gap isn't settled.", "check_against_measurements": "We found no measured level of an identified defect in an amorphous nitride. In HSE06, eleven vertical levels in amorphous oxides were 0.9 eV from measured absorption, photoemission and detrapping energies (root mean square), which misses our bar of 0.6, though an absorption also has the attraction that these leave out. The error in a change was 1.2 eV, against 2.1 for predicting none. HSE06's thermodynamic levels in two silicate glasses failed against redox potentials in melts: under 80% of pairs were in order, and changes were worse than predicting none. A melt compensates each charge and these cells don't, and the errors follow the defect's charge, by about 1 eV for each unit.", "definitions": "A level is the Fermi level at which two relaxed charges are equal in energy, whatever barrier lies between them. A vertical level keeps the atoms of its first charge, and has no attraction between electron and hole. Each method's edges are its own highest filled and lowest empty levels of the same cell with nothing added. They can be tail states, and they and the film's own traps can lie on the miscoordinated atoms that a fast quench leaves. U is the level at which a charge gains an electron less that at which it loses one. It is given only at sites where every carrier is on or beside the defect, and the spin on the Lu changes in both steps with no bond between anions made or broken, so its mean needn't be the difference of the mean levels. A carrier counts as spread if under about half of it lies in a sphere of 15 atoms' volume. So small a cell can't hold a shallow, hydrogen-like state. A state with no unpaired electron is spin-restricted. Each method has its own state of each charge, which is the lowest that it found, except that one with a spread carrier has to be 0.7 eV lower to count, and one with a carrier trapped elsewhere 0.5 eV. Charges that weren't tried can be lower, as the film itself can trap further carriers. A bond is any contact within 0.45 Å of the covalent radii's sum that no third atom bridges at over 80°. Formation energies have the Fermi level at the method's own valence edge, and exchange atoms with hcp Lu and Si. They leave out what the glass itself gained, where undoing the defect shows a gain. If the Lu held all the change, its formal valence would be the charge plus 4. An atom's spin or share is that in its Voronoi cell.", "charges_tried": ["0", "−1"], "site": "5 of 6", "place_angstrom": [9.96, 6.51, 3.39], "bonds_of_the_Si_that_was_there_in_r2scan": "N at 1.71, N at 1.74, N at 1.74, N at 1.76 Å", "the_host_cells_atoms_by_number_of_bonds_in_r2scan": {"N": {"3": 62, "4": 2}, "Si": {"4": 46, "5": 2}}, "structure_before_relaxing_made_from_the_r2scan_host": {"lattice_angstrom": [[10.525, -0.231, 0.111], [-0.231, 10.888, -0.115], [0.111, -0.115, 10.634]], "positions_angstrom": {"N1": [6.14, 2.13, 5.63], "N2": [4.15, 8.65, 9.41], "N3": [0.0, 9.87, 6.11], "N4": [9.1, 1.1, 1.69], "N5": [2.66, 4.14, 2.03], "N6": [0.7, 3.73, 5.88], "N7": [0.6, 5.98, 2.21], "N8": [2.1, 9.37, 7.78], "N9": [10.3, 8.04, 4.06], "N10": [5.44, 8.87, 4.57], "N11": [0.12, 5.37, 7.87], "N12": [2.52, 6.54, 8.42], "N13": [10.25, 6.74, 10.46], "N14": [2.95, 8.1, 3.12], "N15": [2.86, 10.4, 5.28], "N16": [4.92, 2.4, 8.09], "N17": [0.61, 7.28, 6.35], "N18": [9.26, -0.08, 9.71], "N19": [9.66, 2.34, 9.97], "N20": [4.09, 3.38, 10.2], "N21": [3.01, 10.22, 1.38], "N22": [3.93, 6.18, 0.25], "N23": [1.98, 7.76, 0.43], "N24": [7.97, 9.68, 3.12], "N25": [8.22, 8.2, 5.68], "N26": [0.35, 0.19, 3.72], "N27": [6.12, 10.61, 1.55], "N28": [1.26, 1.12, 6.49], "N29": [5.15, 4.62, 6.05], "N30": [10.47, 2.83, 3.38], "N31": [7.03, 5.16, 3.85], "N32": [1.1, 1.26, 0.99], "N33": [8.49, 5.02, 9.68], "N34": [3.44, 2.35, 5.84], "N35": [2.41, 1.85, 3.49], "N36": [1.78, 5.57, 4.56], "N37": [8.13, 8.81, 0.47], "N38": [6.83, 9.54, 8.66], "N39": [6.42, 5.4, 0.99], "N40": [5.69, 7.95, 1.97], "N41": [5.95, 7.3, 7.39], "N42": [8.55, 3.98, 1.61], "N43": [3.24, 7.78, 5.89], "N44": [8.38, 3.35, 5.62], "N45": [6.32, 7.19, 10.03], "N46": [8.67, 6.76, 2.26], "N47": [4.72, 10.14, 7.23], "N48": [7.15, 2.58, 10.06], "N49": [4.84, 0.74, 3.73], "N50": [4.03, 1.66, 1.36], "N51": [7.44, 1.88, 3.26], "N52": [3.21, 0.65, 9.47], "N53": [7.64, 5.71, 6.67], "N54": [7.04, 10.66, 5.75], "N55": [5.97, 4.81, 8.76], "N56": [2.23, 3.36, 8.13], "N57": [9.67, 5.49, 4.77], "N58": [7.55, 1.21, 7.78], "N59": [4.93, 3.42, 3.47], "N60": [4.44, 6.27, 3.86], "N61": [1.66, 4.91, 10.36], "N62": [8.75, 7.65, 8.43], "N63": [0.15, 9.09, 1.59], "N64": [9.34, 1.27, 5.51], "Si65": [6.0, 5.54, 7.22], "Si66": [1.6, 10.38, 6.49], "Si67": [8.34, 9.19, 9.41], "Si68": [9.95, 9.41, 3.14], "Si69": [3.11, 4.68, 0.42], "Si70": [2.07, 8.8, 1.75], "Si71": [3.39, 1.04, 4.69], "Si72": [2.76, 0.76, 0.57], "Si73": [5.68, 3.25, 9.38], "Si74": [6.94, 5.61, 9.91], "Si75": [6.44, 10.62, 7.35], "Si76": [1.4, 4.75, 3.05], "Si77": [4.68, 0.23, 2.08], "Si78": [8.56, 3.54, 10.53], "Si79": [7.62, 5.35, 2.2], "Si80": [7.73, 0.42, 2.46], "Si81": [8.31, 1.43, 9.26], "Si82": [0.03, 0.45, 5.46], "Si83": [3.52, 10.02, 8.53], "Si84": [10.05, 1.04, 0.24], "Si85": [0.92, 6.4, 0.55], "Si86": [4.72, 7.88, 3.34], "Si87": [3.43, 2.38, 8.95], "Si88": [5.4, 6.75, 0.8], "Si89": [5.9, 2.08, 3.99], "Si90": [7.67, 7.37, 7.05], "Si91": [4.92, 2.91, 6.47], "Si92": [7.75, 1.63, 6.09], "Si93": [7.14, 9.31, 4.81], "Si94": [3.21, 7.25, 9.87], "Si95": [9.61, 6.15, 8.97], "Si96": [9.91, 2.84, 5.18], "Si97": [3.59, 2.8, 2.58], "Si98": [9.41, 7.81, 1.01], "Si99": [4.15, 9.3, 5.74], "Si100": [8.1, 4.95, 5.23], "Si101": [0.47, 5.53, 5.91], "Si102": [5.34, 4.91, 4.3], "Si103": [8.87, 2.61, 2.54], "Si104": [2.08, 7.7, 7.17], "Si105": [0.91, 1.52, 2.78], "Si106": [2.89, 6.87, 4.43], "Si107": [6.92, 9.07, 1.65], "Si108": [1.61, 4.97, 8.63], "Si109": [10.02, 8.13, 5.72], "Si110": [5.72, 8.21, 8.82], "Si111": [1.89, 2.71, 6.55], "Lu112": [9.96, 6.51, 3.39]}}, "gap_in_hse06_ev": 4.1, "gap_in_r2scan_ev": 3.12, "levels": [{"charges": "0/−1", "above_valence_edge_in_hse06_ev": 0.19, "below_conduction_edge_in_hse06_ev": 3.91, "above_valence_edge_in_r2scan_ev": 0.05, "notes_on_hse06": ["Here the spin changes on the atoms beside the Lu, and hardly on the Lu itself."]}], "vertical_levels": [{"from_charge": "0", "to_charge": "−1", "above_valence_edge_in_hse06_ev": 1.43, "below_conduction_edge_in_hse06_ev": 2.67}], "states_in_hse06": [{"charge": "0", "unpaired_electrons": 1, "carriers": "on or beside the defect", "lowest_of_the_charges_tried_at_fermi_levels": "below 0.19 eV", "formation_energy_in_r2scan_ev": 2.28, "bonds_of_the_added_Lu": "N at 2.06, N at 2.12, N at 2.16, N at 2.17, N at 2.42 Å", "atoms_with_most_spin": [{"atom": "N36", "spin": 0.47, "from_the_added_atom_angstrom": 2.4, "bonds": "Si at 1.72, Si at 1.77, Lu at 2.42 Å"}, {"atom": "N7", "spin": 0.37, "from_the_added_atom_angstrom": 2.1, "bonds": "Si at 1.67, Si at 1.69, Lu at 2.12 Å"}], "other_minima": [{"uncorrected_energy_over_this_in_hse06_ev": -0.42, "unpaired_electrons": 1, "carriers": "some trapped elsewhere in the film"}, {"uncorrected_energy_over_this_in_hse06_ev": -0.33, "unpaired_electrons": 1, "carriers": "some trapped elsewhere in the film"}, {"uncorrected_energy_over_this_in_hse06_ev": 0.12, "unpaired_electrons": 1}], "unpaired_electrons_tried_in_either_method": [1], "starts": {"HSE06": 4, "r²SCAN": 9}, "largest_force_ev_per_angstrom": 0.057, "relaxed_positions_of_atoms_that_moved_over_0.15_angstrom": {"N3": [-0.1, 10.06, 6.26], "N5": [2.74, 4.04, 1.92], "N6": [0.82, 3.88, 6.01], "N7": [0.64, 5.8, 1.96], "N9": [10.36, 8.32, 4.26], "N11": [0.07, 5.36, 8.06], "N26": [0.29, 0.33, 3.72], "N30": [10.66, 2.89, 3.03], "N36": [1.62, 5.62, 4.12], "N43": [3.12, 7.75, 5.78], "N44": [8.13, 3.33, 6.32], "N46": [8.5, 6.8, 2.17], "N53": [7.58, 5.8, 6.8], "N57": [9.56, 4.94, 5.21], "N64": [9.36, 1.52, 5.55], "Si76": [1.32, 4.49, 2.78], "Si82": [0.02, 0.62, 5.44], "Si96": [9.72, 3.18, 5.73], "Si100": [7.87, 4.8, 5.51], "Si101": [0.2, 5.54, 6.35], "Si106": [2.84, 6.82, 4.28], "Si109": [9.94, 8.32, 5.84], "Lu112": [10.01, 6.38, 3.67]}}, {"charge": "−1", "unpaired_electrons": 0, "lowest_of_the_charges_tried_at_fermi_levels": "above 0.19 eV", "formation_energy_in_r2scan_ev": 2.33, "correction_included_in_hse06_ev": -0.06, "bonds_of_the_added_Lu": "N at 2.06, N at 2.10, N at 2.16, N at 2.18, N at 2.54 Å", "unpaired_electrons_tried_in_either_method": [0], "starts": {"HSE06": 2, "r²SCAN": 7}, "largest_force_ev_per_angstrom": 0.019, "relaxed_positions_of_atoms_that_moved_over_0.15_angstrom": {"N3": [-0.1, 10.06, 6.24], "N6": [0.8, 3.75, 6.01], "N7": [0.69, 5.86, 2.0], "N9": [10.36, 8.33, 4.22], "N26": [0.28, 0.34, 3.71], "N30": [10.67, 2.92, 3.03], "N36": [1.59, 5.63, 4.44], "N44": [8.11, 3.34, 6.33], "N46": [8.47, 6.82, 2.13], "N57": [9.59, 4.89, 5.14], "N64": [9.34, 1.51, 5.57], "Si76": [1.33, 4.59, 2.87], "Si82": [0.01, 0.62, 5.45], "Si96": [9.71, 3.16, 5.78], "Si100": [7.92, 4.8, 5.49], "Si109": [9.97, 8.31, 5.82], "Lu112": [9.98, 6.4, 3.61]}}]}